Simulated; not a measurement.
{"material": "TaNi₂Ga on GaP(001)", "family": "metallic compounds on III–V and II–VI semiconductors", "design": {"semiconductor": "GaP", "face": "(001)", "contact": "TaNi2Ga"}, "name": "TaNi₂Ga on GaP(001)", "semiconductor": "GaP", "semiconductor_face": "(001)", "contact": "TaNi2Ga", "contact_structure": "relaxed from COD 1522471", "contact_space_group": "Fm-3m", "spin": "none, so any magnetic order is left out", "terminating_element": null, "segregated_element": null, "method": "Periodic cells of alternating semiconductor and contact, each with two interfaces and its own orientation of the contact, which takes the strain. The learned potential PET-MAD chose each cell's endings and arrangement. Our DFT code then relaxed all but the semiconductor's middle in r²SCAN (PAW, 480 eV). A barrier joins r²SCAN's Fermi level to the bulk's HSE06 band edges through the electrostatic potential in that middle, with spin–orbit coupling in the valence edge. It and the interface energy are means of the cell's two interfaces. The interface energy is against the bulk semiconductor and the strained contact, whose strain energy is the learned potential's, at the chemical potentials given, which are in the middle of any range that is left free, and against the pure element for any added atoms. That with no reservoir has each cell at the potentials that favour it least, of those that the two crystals allow. A relaxation has settled once its forces are under 0.12 eV/Å and the next step promises under 0.03 eV, or once they are under 0.35 eV/Å and two steps have gained under 0.03 eV.", "check_against_measurements": {"summary": "This method failed its comparison with measurements on such contacts. Against 47 published barriers of cleanly laid contacts on III–V crystals, nearly all pure metals and two on an antimony-covered face, it was 0.30 eV off (root mean square), and 0.19 eV too low on average. The difference between two contacts on one crystal was 0.22 eV off, which is worse than the 0.17 eV of predicting none, though the difference between two semiconductors under one metal did beat that. These compounds, the ordered alloys and interface energies are unchecked. So these values are this method's, and aren't known to be a real contact's.", "properties": {}}, "notes": ["every interface is clean and at 0 K; the search lets the outer 3 to 4 Å of each crystal mix, which for a reactive metal can take up most or all of the contact, as that may be only 11 Å thick", "the search is short and can miss the lowest arrangement, and the barriers have no image lowering or band bending", "the k-mesh is shifted to leave out the zone's centre, so states at a band's very edge aren't sampled; a negative barrier means that the Fermi level lies in the band, and its size is rough", "VASP supplied the band edges' small steps from the k-mesh to the true extrema, and the spin–orbit shift"], "caution": "Some of these results are doubtful; see the notes after them.", "electron_barrier_eV": 0.93, "hole_barrier_eV": 1.3, "hse06_band_gap_eV": 2.23, "interface_energy_J_per_m2": 1.12, "interface_energy_with_no_reservoir_J_per_m2": 1.8, "values_are": "means over the cells", "cells_without_a_result": 0, "barrier_standard_error_eV": 0.13, "barrier_standard_error_is": "from the difference between a cell's two interfaces", "chemical_potentials_against_the_elements_eV": {"Ga": -0.53, "P": -0.53, "Ta": -0.47, "Ni": -0.24}, "cells": [{"contact_face": "(100)", "contact_strains_percent": [2.9, 2.9], "area_angstrom2": 74.3, "formula": "Ga56Ni42P47Ta16", "electron_barrier_eV": 0.92, "hole_barrier_eV": 1.31, "interface_energy_J_per_m2": 1.1, "depth_of_the_deepest_atom_whose_bonding_differs_from_the_bulks_angstrom": 5.5, "k_mesh": [4, 4, 1], "largest_force_eV_per_angstrom": 0.103, "relaxation_settled": true, "thickest_mixed_layer_angstrom": 2.2, "contact_atoms": 74, "contact_atoms_over_3.6_angstrom_from_the_semiconductors": 41, "structure_from_the_learned_potential": {"lattice_angstrom": [[3.854, 7.707, 0.0], [-7.707, 3.854, 0.0], [-0.617, 2.373, 36.097]], "species": ["Ni", "Ni", "Ni", "Ni", "Ni", "Ni", "Ni", "Ni", "Ta", "Ga", "Ga", "Ta", "Ga", "Ta", "Ga", "Ta", "Ni", "Ni", "Ni", "Ni", "Ni", "Ni", "Ni", "Ni", "P", "P", "P", "P", "P", "P", "Ga", "Ga", "Ga", "Ni", "Ga", "Ga", "P", "P", "P", "P", "P", "Ga", "Ga", "Ga", "Ga", "Ga", "P", "P", "P", "P", "P", "Ga", "Ga", "Ga", "Ga", "Ga", "P", "P", "P", "P", "P", "Ga", "Ga", "Ga", "Ga", "Ga", "P", "P", "P", "P", "P", "Ga", "Ga", "Ga", "Ga", "Ga", "P", "P", "P", "P", "P", "Ga", "Ga", "Ga", "Ga", "Ga", "P", "P", "P", "P", "P", "Ga", "Ga", "Ga", "Ga", "Ga", "P", "P", "P", "P", "P", "Ga", "Ga", "Ga", "Ga", "Ga", "P", "P", "P", "P", "P", "P", "Ni", "Ni", "Ni", "Ni", "Ni", "Ni", "Ni", "Ni", "Ni", "Ta", "Ta", "Ga", "Ga", "Ta", "Ga", "Ga", "Ta", "Ni", "Ni", "Ni", "Ni", "Ni", "Ni", "Ni", "Ni", "Ta", "Ta", "Ta", "Ta", "Ga", "Ga", "Ga", "Ga", "Ni", "Ni", "Ni", "Ni", "Ni", "Ni", "Ni", "Ni", "Ta", "Ta", "Ta", "Ta", "Ga", "Ga", "Ga", "Ga"], "cartesian_positions_angstrom": [[-5.275, 8.315, -14.559], [-4.668, 5.741, -14.513], [-3.268, 2.615, -14.455], [-1.298, 6.566, -14.534], [1.189, 7.502, -14.551], [0.436, 0.746, -14.414], [-2.657, 9.527, -14.444], [-0.727, 3.527, -14.245], [-2.687, 4.831, -13.236], [0.451, 5.473, -13.164], [-5.431, 3.716, -13.109], [3.133, 6.462, -12.996], [-3.301, 7.622, -13.027], [-0.584, 8.534, -13.028], [-1.555, 1.52, -12.954], [-6.323, 6.573, -12.746], [-3.477, 2.882, -11.923], [-7.358, 4.422, -11.67], [-1.455, 6.449, -11.757], [-0.64, 4.002, -11.478], [-2.101, 9.802, -11.396], [0.922, 7.315, -11.471], [1.88, 5.055, -11.188], [-4.903, 4.95, -11.078], [-4.585, 7.12, -11.022], [-2.749, 4.672, -10.754], [-4.051, 10.255, -10.49], [-0.069, 9.048, -10.426], [-0.062, 2.201, -10.299], [-0.002, 5.712, -10.179], [-1.991, 9.574, -8.992], [-1.994, 1.866, -8.971], [-5.826, 5.844, -8.963], [-3.76, 4.33, -8.862], [2.018, 5.804, -8.797], [-1.826, 5.791, -8.669], [-5.735, 3.823, -7.616], [-1.945, 3.744, -7.46], [-1.978, 7.761, -7.478], [1.924, 7.726, -7.489], [-5.734, 7.699, -7.498], [-0.005, 7.722, -6.127], [-3.869, 3.853, -6.103], [-3.869, 7.703, -6.095], [0.01, 0.006, -6.142], [0.052, 3.855, -6.121], [-3.854, 1.927, -4.769], [-3.854, 5.781, -4.769], [-3.854, 9.634, -4.769], [0.0, 1.927, -4.769], [0.0, 5.781, -4.769], [1.927, 5.781, -3.406], [-1.927, 1.927, -3.406], [-1.927, 5.781, -3.406], [-1.927, 9.634, -3.406], [-5.781, 5.781, -3.406], [1.927, 7.708, -2.044], [-1.927, 3.854, -2.044], [-1.927, 7.708, -2.044], [-5.781, 3.854, -2.044], [1.927, 3.854, -2.044], [-3.854, 7.708, -0.681], [0.0, 0.0, -0.681], [0.0, 3.854, -0.681], [0.0, 7.708, -0.681], [-3.854, 3.854, -0.681], [-3.854, 9.634, 0.681], [0.0, 1.927, 0.681], [0.0, 5.781, 0.681], [0.0, 9.634, 0.681], [-3.854, 5.781, 0.681], [-1.927, 5.781, 2.044], [-1.927, 9.634, 2.044], [-5.781, 5.781, 2.044], [1.927, 5.781, 2.044], [-1.927, 1.927, 2.044], [-1.927, 7.708, 3.406], [-5.781, 3.854, 3.406], [1.927, 3.854, 3.406], [1.927, 7.708, 3.406], [-1.927, 3.854, 3.406], [0.0, 3.854, 4.769], [0.0, 7.708, 4.769], [-3.854, 3.854, 4.769], [-3.854, 7.708, 4.769], [-3.854, 11.561, 4.769], [0.001, 5.801, 6.146], [-0.014, 9.62, 6.157], [-3.878, 5.776, 6.13], [-3.839, 9.637, 6.141], [0.014, 1.919, 6.128], [-1.958, 5.783, 7.461], [-1.909, 1.883, 7.46], [1.948, 5.846, 7.484], [-5.786, 5.793, 7.509], [-1.936, 9.608, 7.537], [-1.883, 3.823, 8.78], [1.919, 3.924, 8.827], [-5.787, 3.856, 8.901], [-2.006, 7.645, 8.92], [1.982, 7.734, 8.932], [-3.774, 3.757, 10.116], [-0.015, 7.501, 10.151], [0.021, 3.926, 10.199], [-3.96, 7.865, 10.3], [-7.65, 3.869, 10.4], [0.666, 1.971, 11.78], [-3.883, 9.694, 11.913], [-0.243, 8.956, 11.948], [0.278, 5.955, 11.981], [-4.918, 6.48, 12.014], [-2.495, 4.224, 12.188], [-4.497, 3.303, 12.278], [-0.325, 3.792, 12.514], [2.038, 4.687, 12.713], [-2.206, 2.029, 12.75], [1.932, 7.15, 12.903], [-7.096, 3.977, 13.089], [-2.129, 9.174, 13.22], [-1.419, 5.902, 13.365], [-3.892, 5.291, 13.54], [-6.162, 6.17, 14.248], [-0.156, 7.947, 14.294], [-3.103, 7.26, 14.537], [-5.152, 3.365, 14.595], [-4.184, 9.843, 14.549], [-1.221, 1.061, 14.641], [0.546, 4.986, 14.64], [-2.152, 3.796, 14.699], [-1.991, 9.002, 15.872], [-7.023, 4.26, 15.966], [-5.233, 7.937, 15.961], [-1.4, 6.059, 15.94], [-3.358, 2.042, 16.025], [-4.1, 5.251, 15.984], [1.661, 6.874, 16.061], [-0.102, 2.985, 16.112], [0.562, 5.061, 17.422], [-3.216, 7.152, 17.37], [-1.348, 1.214, 17.42], [-5.112, 3.24, 17.387], [-2.181, 4.008, 17.396], [-5.937, 6.004, 17.44], [-0.264, 7.842, 17.347], [-3.997, 9.912, 17.356], [-1.403, 6.023, 18.695], [-5.228, 8.071, 18.814], [-3.325, 2.176, 18.824], [-7.143, 4.19, 18.852], [1.855, 6.847, 18.798], [-1.976, 8.932, 18.803], [-0.107, 2.99, 18.839], [-3.918, 5.07, 18.758], [-5.891, 6.017, 20.249], [-2.099, 4.032, 20.21], [-3.968, 9.789, 20.223], [-0.159, 7.801, 20.165], [-1.301, 1.222, 20.25], [-5.128, 3.265, 20.208], [0.55, 5.064, 20.243], [-3.121, 7.017, 20.169]]}, "structure_relaxed_in_r2scan": {"lattice_angstrom": [[3.854, 7.707, 0.0], [-7.707, 3.854, 0.0], [-0.629, 2.38, 36.132]], "species": ["Ni", "Ni", "Ni", "Ni", "Ni", "Ni", "Ni", "Ni", "Ta", "Ga", "Ga", "Ta", "Ga", "Ta", "Ga", "Ta", "Ni", "Ni", "Ni", "Ni", "Ni", "Ni", "Ni", "Ni", "P", "P", "P", "P", "P", "P", "Ga", "Ga", "Ga", "Ni", "Ga", "Ga", "P", "P", "P", "P", "P", "Ga", "Ga", "Ga", "Ga", "Ga", "P", "P", "P", "P", "P", "Ga", "Ga", "Ga", "Ga", "Ga", "P", "P", "P", "P", "P", "Ga", "Ga", "Ga", "Ga", "Ga", "P", "P", "P", "P", "P", "Ga", "Ga", "Ga", "Ga", "Ga", "P", "P", "P", "P", "P", "Ga", "Ga", "Ga", "Ga", "Ga", "P", "P", "P", "P", "P", "Ga", "Ga", "Ga", "Ga", "Ga", "P", "P", "P", "P", "P", "Ga", "Ga", "Ga", "Ga", "Ga", "P", "P", "P", "P", "P", "P", "Ni", "Ni", "Ni", "Ni", "Ni", "Ni", "Ni", "Ni", "Ni", "Ta", "Ta", "Ga", "Ga", "Ta", "Ga", "Ga", "Ta", "Ni", "Ni", "Ni", "Ni", "Ni", "Ni", "Ni", "Ni", "Ta", "Ta", "Ta", "Ta", "Ga", "Ga", "Ga", "Ga", "Ni", "Ni", "Ni", "Ni", "Ni", "Ni", "Ni", "Ni", "Ta", "Ta", "Ta", "Ta", "Ga", "Ga", "Ga", "Ga"], "cartesian_positions_angstrom": [[-5.353, 8.331, -14.621], [-4.623, 5.77, -14.585], [-3.434, 2.662, -14.507], [-1.338, 6.559, -14.517], [1.302, 7.534, -14.498], [0.235, 0.703, -14.406], [-2.532, 9.536, -14.512], [-0.735, 3.624, -14.347], [-2.714, 4.801, -13.27], [0.467, 5.502, -13.186], [-5.516, 3.757, -13.139], [3.172, 6.395, -13.028], [-3.315, 7.611, -13.086], [-0.592, 8.536, -13.062], [-1.6, 1.677, -12.98], [-6.3, 6.605, -12.837], [-3.587, 2.906, -11.948], [-7.445, 4.448, -11.727], [-1.483, 6.439, -11.84], [-0.647, 4.019, -11.499], [-2.142, 9.74, -11.383], [0.918, 7.364, -11.48], [1.822, 5.094, -11.156], [-4.955, 4.989, -11.097], [-4.605, 7.17, -11.099], [-2.792, 4.682, -10.813], [-4.094, 10.266, -10.537], [-0.094, 9.06, -10.449], [-0.087, 2.22, -10.325], [-0.048, 5.764, -10.232], [-2.027, 9.557, -9.018], [-2.019, 1.884, -9.008], [-5.839, 5.881, -9.0], [-3.808, 4.399, -8.889], [1.991, 5.808, -8.811], [-1.825, 5.789, -8.694], [-5.726, 3.819, -7.644], [-1.948, 3.754, -7.469], [-1.988, 7.757, -7.482], [1.914, 7.739, -7.503], [-5.745, 7.71, -7.493], [-0.009, 7.719, -6.139], [-3.876, 3.851, -6.124], [-3.872, 7.704, -6.099], [0.014, 0.014, -6.166], [0.025, 3.849, -6.131], [-3.854, 1.927, -4.769], [-3.854, 5.781, -4.769], [-3.854, 9.634, -4.769], [0.0, 1.927, -4.769], [0.0, 5.781, -4.769], [1.927, 5.781, -3.406], [-1.927, 1.927, -3.406], [-1.927, 5.781, -3.406], [-1.927, 9.634, -3.406], [-5.781, 5.781, -3.406], [1.927, 7.708, -2.044], [-1.927, 3.854, -2.044], [-1.927, 7.708, -2.044], [-5.781, 3.854, -2.044], [1.927, 3.854, -2.044], [-3.854, 7.708, -0.681], [0.0, 0.0, -0.681], [0.0, 3.854, -0.681], [0.0, 7.708, -0.681], [-3.854, 3.854, -0.681], [-3.854, 9.634, 0.681], [0.0, 1.927, 0.681], [0.0, 5.781, 0.681], [0.0, 9.634, 0.681], [-3.854, 5.781, 0.681], [-1.927, 5.781, 2.044], [-1.927, 9.634, 2.044], [-5.781, 5.781, 2.044], [1.927, 5.781, 2.044], [-1.927, 1.927, 2.044], [-1.927, 7.708, 3.406], [-5.781, 3.854, 3.406], [1.927, 3.854, 3.406], [1.927, 7.708, 3.406], [-1.927, 3.854, 3.406], [0.0, 3.854, 4.769], [0.0, 7.708, 4.769], [-3.854, 3.854, 4.769], [-3.854, 7.708, 4.769], [-3.854, 11.561, 4.769], [-0.003, 5.797, 6.143], [-0.004, 9.622, 6.144], [-3.874, 5.777, 6.123], [-3.841, 9.638, 6.132], [0.017, 1.922, 6.114], [-1.961, 5.771, 7.475], [-1.9, 1.876, 7.459], [1.947, 5.847, 7.49], [-5.787, 5.801, 7.508], [-1.93, 9.62, 7.529], [-1.896, 3.8, 8.784], [1.927, 3.927, 8.83], [-5.795, 3.869, 8.886], [-1.984, 7.657, 8.897], [1.996, 7.735, 8.936], [-3.798, 3.67, 10.129], [-0.006, 7.524, 10.162], [0.009, 3.932, 10.191], [-3.926, 7.868, 10.301], [-7.639, 3.875, 10.424], [0.697, 2.011, 11.783], [-3.894, 9.679, 11.92], [-0.215, 8.967, 11.962], [0.268, 6.004, 12.002], [-4.923, 6.557, 12.039], [-2.494, 4.312, 12.146], [-4.455, 3.286, 12.308], [-0.338, 3.82, 12.504], [1.989, 4.732, 12.699], [-2.162, 2.075, 12.7], [1.955, 7.197, 12.846], [-7.104, 3.96, 12.978], [-2.128, 9.12, 13.201], [-1.417, 5.93, 13.374], [-3.933, 5.31, 13.519], [-6.188, 6.171, 14.264], [-0.099, 7.919, 14.286], [-3.069, 7.25, 14.535], [-5.164, 3.367, 14.576], [-4.172, 9.848, 14.525], [-1.212, 1.045, 14.631], [0.538, 4.942, 14.66], [-2.209, 3.841, 14.641], [-1.953, 9.009, 15.824], [-6.992, 4.231, 15.953], [-5.175, 7.959, 15.96], [-1.318, 6.067, 15.935], [-3.261, 2.042, 16.023], [-4.178, 5.303, 15.961], [1.637, 6.804, 16.06], [-0.246, 2.957, 16.079], [0.574, 4.986, 17.437], [-3.18, 7.135, 17.346], [-1.315, 1.115, 17.422], [-5.068, 3.229, 17.358], [-2.249, 4.091, 17.376], [-6.02, 6.064, 17.404], [-0.273, 7.874, 17.342], [-4.009, 9.914, 17.361], [-1.344, 6.064, 18.731], [-5.142, 8.078, 18.818], [-3.223, 2.176, 18.802], [-7.02, 4.191, 18.83], [1.713, 6.807, 18.804], [-2.068, 8.952, 18.797], [-0.316, 3.005, 18.826], [-4.06, 5.133, 18.772], [-6.022, 6.104, 20.223], [-2.21, 4.097, 20.218], [-4.005, 9.884, 20.22], [-0.206, 7.88, 20.178], [-1.286, 1.183, 20.242], [-5.067, 3.208, 20.203], [0.5, 5.031, 20.268], [-3.155, 7.05, 20.159]]}}, {"contact_face": "(311)", "contact_strains_percent": [6.3, -3.9], "area_angstrom2": 89.1, "formula": "Ga69Ni45P54Ta21", "electron_barrier_eV": 0.94, "hole_barrier_eV": 1.29, "interface_energy_J_per_m2": 1.15, "rough_electron_barriers_at_the_semiconductors_upper_and_lower_faces_from_the_field_in_its_middle_eV": [1.21, 0.68], "depth_of_the_deepest_atom_whose_bonding_differs_from_the_bulks_angstrom": 4.2, "k_mesh": [4, 2, 1], "largest_force_eV_per_angstrom": 0.092, "relaxation_settled": true, "thickest_mixed_layer_angstrom": 1.6, "contact_atoms": 87, "contact_atoms_over_3.6_angstrom_from_the_semiconductors": 52, "structure_from_the_learned_potential": {"lattice_angstrom": [[-7.707, 0.0, 0.0], [-3.854, -11.561, 0.0], [3.669, 4.823, 35.889]], "species": ["Ni", "Ni", "Ni", "Ga", "Ga", "Ga", "Ni", "Ni", "Ta", "Ta", "Ni", "Ta", "Ni", "Ga", "Ni", "Ga", "Ga", "Ni", "Ni", "Ni", "Ta", "Ni", "Ta", "Ta", "P", "P", "P", "P", "P", "P", "Ni", "Ni", "Ga", "Ga", "Ga", "Ga", "Ga", "Ga", "P", "P", "P", "P", "P", "P", "Ga", "Ga", "Ga", "Ga", "Ga", "Ga", "P", "P", "P", "P", "P", "P", "Ga", "Ga", "Ga", "Ga", "Ga", "Ga", "P", "P", "P", "P", "P", "P", "Ga", "Ga", "Ga", "Ga", "Ga", "Ga", "P", "P", "P", "P", "P", "P", "Ga", "Ga", "Ga", "Ga", "Ga", "Ga", "P", "P", "P", "P", "P", "P", "Ga", "Ga", "Ga", "Ga", "Ga", "Ga", "P", "P", "P", "P", "P", "P", "Ga", "Ga", "Ga", "Ga", "Ga", "Ga", "P", "P", "P", "P", "P", "P", "Ga", "Ga", "Ga", "Ga", "Ga", "Ga", "P", "P", "P", "P", "P", "P", "Ni", "Ni", "Ni", "Ni", "Ga", "Ga", "Ga", "Ni", "Ta", "Ni", "Ni", "Ni", "Ta", "Ta", "Ni", "Ni", "Ga", "Ga", "Ga", "Ni", "Ni", "Ni", "Ta", "Ta", "Ta", "Ni", "Ni", "Ni", "Ga", "Ga", "Ga", "Ni", "Ni", "Ni", "Ta", "Ta", "Ta", "Ni", "Ni", "Ni", "Ga", "Ga", "Ga", "Ni", "Ni", "Ni", "Ta", "Ta", "Ta", "Ni", "Ni", "Ni", "Ga", "Ga", "Ga", "Ni", "Ni", "Ni", "Ta", "Ta", "Ta"], "cartesian_positions_angstrom": [[-4.252, -11.313, -14.61], [-5.627, -7.618, -14.689], [-6.833, -3.528, -14.35], [-2.875, -0.537, -13.959], [-8.179, -8.147, -13.941], [-1.521, -4.192, -13.782], [-2.989, -8.879, -13.829], [-5.347, -1.29, -13.676], [-6.654, -5.806, -13.299], [-8.104, -1.756, -12.965], [-3.594, -4.982, -12.741], [-5.452, -9.744, -12.898], [-8.02, -10.31, -12.783], [-4.463, -7.26, -12.653], [-3.194, -2.475, -12.486], [-5.386, -3.384, -12.35], [-10.464, -11.101, -12.514], [-9.026, -6.216, -12.383], [-7.55, -4.056, -11.724], [-7.201, -7.859, -11.646], [-9.83, -8.608, -11.471], [-5.386, -5.6, -11.057], [-2.112, -0.372, -11.179], [-2.145, -3.902, -10.797], [-3.157, -6.253, -10.724], [-7.558, -9.823, -10.637], [-7.549, -5.951, -10.558], [-4.1, -10.068, -10.617], [-7.901, -2.121, -10.433], [-3.842, -2.025, -10.313], [-4.639, -7.964, -10.413], [-0.56, -0.099, -9.14], [-5.885, -1.973, -9.042], [-9.585, -9.62, -9.009], [-9.3, -5.868, -8.833], [-5.927, -9.585, -8.888], [-5.756, -5.811, -8.8], [-2.092, -1.941, -8.691], [-5.887, -0.006, -7.658], [-1.924, -3.918, -7.48], [-5.733, -7.716, -7.474], [-5.796, -3.834, -7.537], [-9.548, -7.75, -7.488], [-5.845, -11.505, -7.399], [-7.673, -7.71, -6.088], [-7.676, -3.85, -6.115], [-3.79, -7.706, -6.12], [-3.892, -3.861, -6.126], [-4.003, -0.003, -6.128], [-7.717, 0.008, -6.101], [-7.708, -5.781, -4.769], [-7.708, -1.927, -4.769], [-3.854, -5.781, -4.769], [-3.854, -1.927, -4.769], [-7.708, -9.634, -4.769], [-3.854, -9.634, -4.769], [-5.781, -9.634, -3.406], [-5.781, -5.781, -3.406], [-9.634, -9.634, -3.406], [-1.927, -5.781, -3.406], [-1.927, -1.927, -3.406], [-5.781, -1.927, -3.406], [-5.781, -7.708, -2.044], [-5.781, -3.854, -2.044], [-9.634, -7.708, -2.044], [-1.927, -3.854, -2.044], [-1.927, 0.0, -2.044], [-5.781, 0.0, -2.044], [-3.854, -11.561, -0.681], [-3.854, -7.708, -0.681], [-7.708, -11.561, -0.681], [-7.708, -7.708, -0.681], [-7.708, -3.854, -0.681], [-3.854, -3.854, -0.681], [-3.854, -9.634, 0.681], [-3.854, -5.781, 0.681], [-7.708, -9.634, 0.681], [-7.708, -5.781, 0.681], [-7.708, -1.927, 0.681], [-3.854, -1.927, 0.681], [-5.781, -1.927, 2.044], [-9.634, -9.634, 2.044], [-1.927, -1.927, 2.044], [-5.781, -9.634, 2.044], [-5.781, -5.781, 2.044], [-9.634, -5.781, 2.044], [-5.781, 0.0, 3.406], [-9.634, -7.708, 3.406], [-1.927, 0.0, 3.406], [-5.781, -7.708, 3.406], [-5.781, -3.854, 3.406], [-1.927, -3.854, 3.406], [-3.854, -3.854, 4.769], [-7.708, -11.561, 4.769], [-7.708, -3.854, 4.769], [-3.854, -11.561, 4.769], [-3.854, -7.708, 4.769], [-7.708, -7.708, 4.769], [-3.847, -1.921, 6.154], [-7.732, -9.649, 6.122], [-7.704, -1.926, 6.147], [-3.874, -9.648, 6.119], [-3.82, -5.769, 6.13], [-7.714, -5.772, 6.133], [-5.762, -5.763, 7.444], [-5.805, -9.687, 7.466], [-9.661, -9.634, 7.474], [-5.78, -1.907, 7.518], [-1.912, -5.747, 7.534], [-1.914, -1.932, 7.527], [-5.778, -7.724, 8.721], [-9.623, -7.718, 8.843], [-5.684, -3.861, 8.844], [-9.749, -11.523, 8.891], [-2.04, -0.02, 8.915], [-1.864, -3.825, 8.954], [-3.893, -7.758, 10.107], [-7.653, -7.744, 10.145], [-7.564, -3.865, 10.229], [-3.978, -11.496, 10.276], [-3.815, -3.931, 10.321], [-4.008, -0.008, 10.281], [-6.681, -5.963, 11.545], [-7.553, -9.604, 11.566], [-3.324, -5.88, 11.63], [-4.14, -9.499, 11.749], [-4.26, -1.936, 11.668], [-7.436, -1.871, 11.798], [-8.824, -6.324, 12.018], [-4.962, -7.34, 12.351], [-7.376, -4.044, 12.62], [-4.413, -11.537, 12.825], [-8.835, -8.513, 13.189], [-2.942, -0.53, 13.167], [-1.931, -4.524, 13.225], [-5.814, -1.65, 13.296], [-5.979, -9.523, 13.558], [-4.379, -5.294, 13.548], [-3.341, -9.323, 13.765], [-3.542, -2.818, 13.615], [-6.925, -6.323, 13.961], [-0.8, -2.196, 14.036], [-8.219, -10.641, 14.619], [-9.568, -6.604, 14.572], [-5.794, -3.65, 14.619], [-10.622, -11.421, 14.803], [-4.366, -7.381, 14.777], [-1.68, -0.161, 15.259], [-8.096, -4.425, 15.226], [-7.287, -8.315, 15.363], [-4.184, -1.377, 15.614], [-3.156, -4.616, 15.649], [-9.673, -8.881, 15.799], [-5.496, -5.594, 16.067], [-6.733, -1.909, 16.042], [-4.509, -9.534, 16.038], [-1.651, -2.509, 16.602], [-6.924, -10.268, 16.632], [-8.299, -6.434, 16.611], [-9.351, -11.114, 17.03], [-3.203, -6.874, 16.908], [-4.723, -3.332, 17.114], [-0.343, -0.119, 17.446], [-5.718, -7.748, 17.405], [-7.029, -4.036, 17.486], [-8.149, -8.53, 17.943], [-1.818, -4.667, 17.866], [-2.787, -0.733, 17.81], [-4.448, -5.402, 18.436], [-5.732, -1.56, 18.364], [-3.099, -9.196, 18.286], [-0.724, -2.34, 18.848], [-5.557, -9.911, 18.724], [-7.191, -6.216, 18.831], [-3.269, -2.92, 19.148], [-8.073, -10.728, 19.256], [-9.657, -6.821, 19.194], [-10.456, -11.232, 19.579], [-4.397, -7.715, 19.766], [-5.816, -3.546, 19.768], [-6.911, -8.276, 20.134], [-8.335, -4.423, 20.05], [-1.86, -0.513, 20.063], [-3.138, -5.071, 20.737], [-4.682, -1.264, 20.664], [-9.435, -8.966, 20.553], [-5.676, -5.82, 20.918], [-7.127, -1.686, 21.035], [-4.271, -9.912, 21.075]]}, "structure_relaxed_in_r2scan": {"lattice_angstrom": [[-7.707, 0.0, 0.0], [-3.854, -11.561, 0.0], [3.676, 4.819, 35.921]], "species": ["Ni", "Ni", "Ni", "Ga", "Ga", "Ga", "Ni", "Ni", "Ta", "Ta", "Ni", "Ta", "Ni", "Ga", "Ni", "Ga", "Ga", "Ni", "Ni", "Ni", "Ta", "Ni", "Ta", "Ta", "P", "P", "P", "P", "P", "P", "Ni", "Ni", "Ga", "Ga", "Ga", "Ga", "Ga", "Ga", "P", "P", "P", "P", "P", "P", "Ga", "Ga", "Ga", "Ga", "Ga", "Ga", "P", "P", "P", "P", "P", "P", "Ga", "Ga", "Ga", "Ga", "Ga", "Ga", "P", "P", "P", "P", "P", "P", "Ga", "Ga", "Ga", "Ga", "Ga", "Ga", "P", "P", "P", "P", "P", "P", "Ga", "Ga", "Ga", "Ga", "Ga", "Ga", "P", "P", "P", "P", "P", "P", "Ga", "Ga", "Ga", "Ga", "Ga", "Ga", "P", "P", "P", "P", "P", "P", "Ga", "Ga", "Ga", "Ga", "Ga", "Ga", "P", "P", "P", "P", "P", "P", "Ga", "Ga", "Ga", "Ga", "Ga", "Ga", "P", "P", "P", "P", "P", "P", "Ni", "Ni", "Ni", "Ni", "Ga", "Ga", "Ga", "Ni", "Ta", "Ni", "Ni", "Ni", "Ta", "Ta", "Ni", "Ni", "Ga", "Ga", "Ga", "Ni", "Ni", "Ni", "Ta", "Ta", "Ta", "Ni", "Ni", "Ni", "Ga", "Ga", "Ga", "Ni", "Ni", "Ni", "Ta", "Ta", "Ta", "Ni", "Ni", "Ni", "Ga", "Ga", "Ga", "Ni", "Ni", "Ni", "Ta", "Ta", "Ta", "Ni", "Ni", "Ni", "Ga", "Ga", "Ga", "Ni", "Ni", "Ni", "Ta", "Ta", "Ta"], "cartesian_positions_angstrom": [[-4.284, -11.314, -14.628], [-5.822, -7.587, -14.747], [-6.763, -3.511, -14.391], [-2.898, -0.522, -13.993], [-8.203, -8.158, -13.976], [-1.505, -4.229, -13.88], [-2.97, -8.887, -13.797], [-5.446, -1.29, -13.689], [-6.71, -5.774, -13.309], [-8.123, -1.785, -13.014], [-3.584, -4.946, -12.77], [-5.531, -9.705, -12.908], [-8.121, -10.308, -12.836], [-4.485, -7.217, -12.776], [-3.232, -2.425, -12.475], [-5.394, -3.398, -12.363], [-10.542, -11.095, -12.532], [-9.056, -6.192, -12.362], [-7.576, -4.037, -11.732], [-7.19, -7.835, -11.686], [-9.805, -8.616, -11.461], [-5.404, -5.62, -11.094], [-2.058, -0.323, -11.249], [-2.169, -3.916, -10.874], [-3.188, -6.259, -10.739], [-7.483, -9.814, -10.722], [-7.586, -5.95, -10.586], [-4.049, -10.034, -10.657], [-7.902, -2.135, -10.454], [-3.804, -1.955, -10.32], [-4.677, -7.964, -10.557], [-0.572, -0.03, -9.161], [-5.868, -1.973, -9.067], [-9.568, -9.594, -9.003], [-9.369, -5.895, -8.852], [-5.906, -9.548, -8.929], [-5.73, -5.833, -8.833], [-2.044, -1.942, -8.722], [-5.852, -0.003, -7.665], [-1.92, -3.919, -7.484], [-5.772, -7.71, -7.448], [-5.789, -3.834, -7.554], [-9.553, -7.755, -7.46], [-5.819, -11.484, -7.418], [-7.68, -7.708, -6.073], [-7.674, -3.854, -6.135], [-3.812, -7.709, -6.128], [-3.884, -3.859, -6.143], [-3.97, -0.01, -6.153], [-7.702, 0.006, -6.123], [-7.708, -5.781, -4.769], [-7.708, -1.927, -4.769], [-3.854, -5.781, -4.769], [-3.854, -1.927, -4.769], [-7.708, -9.634, -4.769], [-3.854, -9.634, -4.769], [-5.781, -9.634, -3.406], [-5.781, -5.781, -3.406], [-9.634, -9.634, -3.406], [-1.927, -5.781, -3.406], [-1.927, -1.927, -3.406], [-5.781, -1.927, -3.406], [-5.781, -7.708, -2.044], [-5.781, -3.854, -2.044], [-9.634, -7.708, -2.044], [-1.927, -3.854, -2.044], [-1.927, 0.0, -2.044], [-5.781, 0.0, -2.044], [-3.854, -11.561, -0.681], [-3.854, -7.708, -0.681], [-7.708, -11.561, -0.681], [-7.708, -7.708, -0.681], [-7.708, -3.854, -0.681], [-3.854, -3.854, -0.681], [-3.854, -9.634, 0.681], [-3.854, -5.781, 0.681], [-7.708, -9.634, 0.681], [-7.708, -5.781, 0.681], [-7.708, -1.927, 0.681], [-3.854, -1.927, 0.681], [-5.781, -1.927, 2.044], [-9.634, -9.634, 2.044], [-1.927, -1.927, 2.044], [-5.781, -9.634, 2.044], [-5.781, -5.781, 2.044], [-9.634, -5.781, 2.044], [-5.781, 0.0, 3.406], [-9.634, -7.708, 3.406], [-1.927, 0.0, 3.406], [-5.781, -7.708, 3.406], [-5.781, -3.854, 3.406], [-1.927, -3.854, 3.406], [-3.854, -3.854, 4.769], [-7.708, -11.561, 4.769], [-7.708, -3.854, 4.769], [-3.854, -11.561, 4.769], [-3.854, -7.708, 4.769], [-7.708, -7.708, 4.769], [-3.843, -1.918, 6.147], [-7.73, -9.649, 6.12], [-7.707, -1.922, 6.144], [-3.869, -9.652, 6.116], [-3.814, -5.767, 6.122], [-7.71, -5.771, 6.129], [-5.755, -5.762, 7.44], [-5.8, -9.688, 7.468], [-9.66, -9.647, 7.484], [-5.777, -1.896, 7.515], [-1.909, -5.741, 7.536], [-1.916, -1.925, 7.537], [-5.765, -7.723, 8.714], [-9.625, -7.717, 8.826], [-5.682, -3.85, 8.827], [-9.739, -11.532, 8.917], [-2.035, -0.011, 8.924], [-1.85, -3.819, 8.953], [-3.877, -7.754, 10.12], [-7.65, -7.75, 10.126], [-7.544, -3.857, 10.238], [-3.98, -11.504, 10.3], [-3.814, -3.933, 10.306], [-3.994, 0.001, 10.327], [-6.759, -5.973, 11.539], [-7.572, -9.569, 11.574], [-3.353, -5.861, 11.637], [-4.148, -9.466, 11.783], [-4.205, -1.971, 11.685], [-7.359, -1.87, 11.844], [-8.889, -6.379, 12.048], [-5.009, -7.344, 12.306], [-7.382, -4.04, 12.596], [-4.441, -11.542, 12.742], [-8.858, -8.567, 13.226], [-2.989, -0.528, 13.231], [-1.911, -4.568, 13.261], [-5.707, -1.649, 13.29], [-5.955, -9.542, 13.576], [-4.392, -5.317, 13.558], [-3.344, -9.361, 13.798], [-3.47, -2.822, 13.658], [-6.949, -6.311, 13.941], [-0.829, -2.194, 14.027], [-8.227, -10.658, 14.681], [-9.528, -6.614, 14.635], [-5.762, -3.638, 14.614], [-10.598, -11.444, 14.804], [-4.388, -7.392, 14.77], [-1.573, -0.093, 15.191], [-8.042, -4.402, 15.204], [-7.24, -8.296, 15.379], [-4.201, -1.396, 15.696], [-3.182, -4.635, 15.689], [-9.66, -8.88, 15.824], [-5.577, -5.614, 16.057], [-6.824, -1.95, 16.032], [-4.482, -9.48, 16.08], [-1.649, -2.509, 16.584], [-6.881, -10.271, 16.636], [-8.277, -6.424, 16.631], [-9.336, -11.107, 17.048], [-3.236, -6.924, 16.89], [-4.83, -3.362, 17.084], [-0.355, -0.092, 17.437], [-5.736, -7.755, 17.447], [-7.096, -4.043, 17.527], [-8.174, -8.552, 17.98], [-1.859, -4.697, 17.919], [-2.761, -0.716, 17.854], [-4.466, -5.414, 18.416], [-5.788, -1.577, 18.365], [-3.118, -9.183, 18.305], [-0.732, -2.313, 18.841], [-5.542, -9.896, 18.76], [-7.22, -6.183, 18.857], [-3.279, -2.908, 19.023], [-8.074, -10.741, 19.251], [-9.657, -6.816, 19.197], [-10.484, -11.249, 19.59], [-4.394, -7.646, 19.776], [-5.799, -3.606, 19.747], [-6.933, -8.269, 20.133], [-8.371, -4.374, 20.138], [-1.804, -0.492, 20.12], [-3.177, -5.108, 20.675], [-4.59, -1.313, 20.622], [-9.434, -8.977, 20.505], [-5.717, -5.834, 20.925], [-7.07, -1.733, 21.026], [-4.234, -9.841, 21.103]]}}], "notes_on_the_results": {"notes": ["in all of its cells the two crystals have mixed, so the interface isn't abrupt: the barrier there is that of the mixed layer found, and not of the contact's own crystal and face, and the interface energy includes the heat of that reaction, as far as this thin cell and short search let it go", "the search could add or remove atoms at the chemical potentials given, as if from a reservoir, and the interface energy includes what that gained; had the two crystals been their only source, with pure elements left over, the same cells would give 1.80 J/m², or less if those elements reacted in turn"]}, "run_times": ["structure search with the learned potential PET-MAD, 2 runs (161 to 189 atoms): 1,011 to 1,253 s each on 16 vCPUs (AMD EPYC).", "r²SCAN relaxation in our DFT code, 2 runs (161 to 189 atoms): 428 to 496 s each on 16 vCPUs (AMD EPYC).", "r²SCAN single point in our DFT code (161 atoms): 1,092 s on 16 vCPUs (AMD EPYC).", "r²SCAN single point in our DFT code (189 atoms): 213 s on 16 vCPUs (AMD EPYC)."]}